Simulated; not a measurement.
{"formula": "Pb2Nb2O3(SeO3)4", "space_group": "C2/c", "property": "the gap and the moments in HISS, a hybrid with two range separations", "method": {"name": "a middle-range hybrid, starting from the crystal as relaxed in r²SCAN", "program": "dft", "run_in": "HISS", "in_general": "HISS has exact exchange only at middle range (Lucero et al., 2012). Spin–orbit coupling and zero-point motion are left out. Allowing for those, in our tests it usually beat HSE06 in main-group semiconductors above 1.5 eV (tetrahedral ones mostly within 0.3), copper and silver halides, and wide-gap ionic crystals, though there it stays too narrow. Narrower gaps were too wide, and transition-metal oxides' by up to 3 eV. The DFT code gives the levels and the moments, and our own scripts find the band edges among them.", "caveats": ["Spin–orbit coupling, which is left out, may narrow this gap. In our tests on 186 insulators with lead, pooled over methods from PBE and r²SCAN to hybrids and G₀W₀, it took 0.3 eV off the gap in the median, and up to 1.4.", "The authors of HISS fitted its three parameters partly to the band gaps of a small set of solids, and this crystal may have been among them."]}, "notes": ["The DFT code calculated the crystal as relaxed in r²SCAN, with no atom moved, in HISS, which has exact exchange only at middle range, on PBE: at most 36%, where two electrons are 0.8 Å apart, and none where they meet or are far apart."], "values": {"band_gap_by_HISS_in_eV": 4.35, "excess_of_the_least_direct_gap_over_the_band_gap_by_HISS_in_eV": 0.02}, "structure": {"cell": {"a": 26.686, "b": 7.062, "c": 7.706, "beta": 94.37}, "sites": [["Pb", "8f", 0.2033, 0.1111, 0.3125], ["Nb", "8f", 0.071, 0.492, 0.2385], ["Se", "8f", 0.0797, 0.0754, 0.5147], ["Se", "8f", 0.1888, 0.3911, 0.9384], ["O", "4e", 0, 0.4974, 0.25], ["O", "8f", 0.0747, 0.2286, 0.6891], ["O", "8f", 0.0754, 0.2236, 0.3363], ["O", "8f", 0.0753, 0.4259, 0.0149], ["O", "8f", 0.1407, 0.0221, 0.5307], ["O", "8f", 0.1485, 0.4957, 0.2866], ["O", "8f", 0.217, 0.2343, 0.813], ["O", "8f", 0.2339, 0.4373, 0.4515]], "relaxed_in": "r²SCAN", "starting_structure": "a measured one from the Crystallography Open Database"}, "notes_on_the_results": {"notes": ["Band gap (HISS): 4.35 eV, indirect, from a point near k = (0.47, 0.42, −0.15) to the zone-boundary point k = (0.5, 0.5, 0). At their nearest, the two edges' k-points lie 0.14 Å⁻¹ apart. The least direct gap is 4.37 eV, at the zone-boundary point k = (0.5, 0.5, 0). Spin–orbit coupling, which is left out, may narrow this gap. In our tests on 186 insulators with lead, pooled over methods from PBE and r²SCAN to hybrids and G₀W₀, it took 0.3 eV off the gap in the median, and up to 1.4. r²SCAN's own gap is 3.05 eV, from a point near k = (0.47, 0.42, −0.15) to a point near k = (0, 0.25, 0), and its least direct gap is 3.08 eV. Here k is in the reciprocal axes of the conventional cell."]}, "run_times": {"this_calculation": ["HISS single point with band energies (46 atoms, 9 k-points, bands at 9 k-points): 11 min on 32 vCPUs (AMD EPYC)."]}}